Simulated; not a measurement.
{"formula": "Zn2FeTaO6", "space_group": "P2_1/m", "property": "altermagnetism and spin splitting", "method": {"name": "r²SCAN+U (U = 2.5 eV on Fe)", "program": "dft", "known_error": "Its classing of a given order agreed with a second analysis for all 137 antiferromagnets in our tests, so it is as sure as the calculated order and structure."}, "notes": ["In the calculated order, spins are opposed in all of the Fe–Fe pairs at 3.80 Å and in none at 5.19 Å. The real crystal's pattern can be another.", "The values leave out spin–orbit coupling.", "The remaining notes are on the crystal's structure and ground state.", "In our tests on oxides, the gap in r²SCAN with a U missed measured ones by 0.5 eV on average, and was about as often too wide as too narrow.", "r²SCAN+U can choose the wrong magnetic order, or give one to a crystal that really has none."], "structure": {"cell": {"a": 5.191, "b": 7.609, "c": 5.28, "beta": 90.75}, "sites": [["Zn", "2e", 0.0044, 0.25, 0.4523], ["Zn", "2e", 0.516, 0.25, 0.9819], ["Fe", "2a", 0, 0, 0], ["Ta", "2d", 0.5, 0, 0.5], ["O", "2e", 0.6239, 0.25, 0.5659], ["O", "2e", 0.8852, 0.25, 0.0786], ["O", "4f", 0.1793, 0.0656, 0.6719], ["O", "4f", 0.3337, 0.0646, 0.1788]], "relaxed_in": "r²SCAN+U (U = 2.5 eV on Fe)", "starting_structure": "a calculated one from the Alexandria database"}, "values": {"is_altermagnet": false, "largest_spin_moment_within_a_sphere_μB": 4.02, "best_other_order_less_best_altermagnet_meV_per_magnetic_atom": -8.7}, "ground_state": {"method": "r²SCAN+U", "program": "dft", "energy_above_hull_meV_per_atom": 85, "magnetic_order": "antiferromagnetic"}, "notes_on_the_results": {"notes": ["It isn't an altermagnet, since a translation takes one spin's atoms to the other's, which makes the two spins' bands the same at every k-point. Of the orders that were searched, the best altermagnet lies 8.7 meV per Fe higher. That compares the best order of each sort on the structure and k-points of the search's rougher runs, and so leaves out what each gains by relaxing."]}}